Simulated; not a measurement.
{"series": "on Ge(100)-(2×1), with one H on each dimer atom: MCl₃ binds at Ge–H and loses Cl as HCl", "what_changes": "the central atom M", "about": "These values are gathered from the members' own records, and the series may have further members that aren't given here. A pair of members is compared in the methods that have both. The methods disagree on it if two put it in opposite orders, each by more than any stated margin, and it's otherwise too close to tell if one is within that margin. Signs are counted likewise. A percentage is null where the mean size is within the margin. Agreement between methods doesn't show that they're right.", "quantities": [{"quantity": "the barrier from the lowest earlier minimum on the surface to the saddle, in eV", "methods_and_checks": [{"for": ["Al (monomer)"], "about": "Plane-wave PAW DFT on slabs in the DFT code, with no zero-point terms. A learned potential proposed the structures, r²SCAN+rVV10 converged them, and any other method is a single point on those. This sort of step hasn't been checked against measurements. Where 17 of our saddles' energies from the gas were set against experiments, mostly for small molecules on silicon and metals, r²SCAN+rVV10 was off by 0.38 eV on average (70% of their mean size), and too low in 16. On the same structures the error was 0.30 eV (55%) in rev-vdW-DF2, 0.28 eV (51%) in RPBE. RPBE has no dispersion term, so can put a state that dispersion binds, as it does a large adsorbed molecule, far too high. The methods' agreement is therefore also counted without it."}, {"for": ["B"], "about": "Plane-wave PAW DFT on slabs in the DFT code, with no zero-point terms. A learned potential proposed the structures, r²SCAN+rVV10 converged them, and any other method is a single point on those. This sort of step hasn't been checked against measurements. Where 17 of our saddles' energies from the gas were set against experiments, mostly for small molecules on silicon and metals, r²SCAN+rVV10 was off by 0.38 eV on average (70% of their mean size), and too low in 16. On the same structures the error was 0.30 eV (55%) in rev-vdW-DF2, 0.28 eV (51%) in RPBE. RPBE has no dispersion term, so can put a state that dispersion binds, as it does a large adsorbed molecule, far too high. The methods' agreement is therefore also counted without it. A value “on a cluster” is a hybrid's on the slab, corrected to the named method on a cluster that is cut from it, and so isn't independent of that hybrid's."}], "members": [{"member": "Al (monomer)", "note": "Its own record lists a doubt.", "r²SCAN+rVV10": 1.37, "HSE06-D3(BJ)": 1.38, "rev-vdW-DF2": 1.24, "RPBE": 1.27, "ωB97M-V": 1.69}, {"member": "B", "r²SCAN+rVV10": 1.35, "CCSD(T) on a cluster": 1.49, "HSE06-D3(BJ)": 1.39, "rev-vdW-DF2": 1.3, "RPBE": 1.28, "ωB97M-V": 1.54}], "agreement": {"margin": 0.03, "all methods but RPBE and CCSD(T) on a cluster": {"on_each_member's_sign": {"agree": 2, "disagree": 0}, "on_each_pair's_order": {"agree": 0, "disagree": 1}}, "all methods": {"on_each_member's_sign": {"agree": 2, "disagree": 0}, "on_each_pair's_order": {"agree": 0, "disagree": 1}}, "HSE06-D3(BJ) against r²SCAN+rVV10": {"on_each_member's_sign": {"agree": 2, "disagree": 0}, "on_each_pair's_order": {"agree": 0, "disagree": 0, "too_close_to_tell": 1}, "mean_difference": 0.025, "mean_absolute_difference_as_percent_of_the_mean_size": 1.8, "mean_absolute_difference_in_changes_between_members_as_percent_of_their_mean_size": null}, "rev-vdW-DF2 against r²SCAN+rVV10": {"on_each_member's_sign": {"agree": 2, "disagree": 0}, "on_each_pair's_order": {"agree": 0, "disagree": 0, "too_close_to_tell": 1}, "mean_difference": -0.09, "mean_absolute_difference_as_percent_of_the_mean_size": 6.6, "mean_absolute_difference_in_changes_between_members_as_percent_of_their_mean_size": null}, "ωB97M-V against r²SCAN+rVV10": {"on_each_member's_sign": {"agree": 2, "disagree": 0}, "on_each_pair's_order": {"agree": 0, "disagree": 0, "too_close_to_tell": 1}, "mean_difference": 0.255, "mean_absolute_difference_as_percent_of_the_mean_size": 18.7, "mean_absolute_difference_in_changes_between_members_as_percent_of_their_mean_size": null}, "RPBE against r²SCAN+rVV10": {"on_each_member's_sign": {"agree": 2, "disagree": 0}, "on_each_pair's_order": {"agree": 0, "disagree": 0, "too_close_to_tell": 1}, "mean_difference": -0.085, "mean_absolute_difference_as_percent_of_the_mean_size": 6.3, "mean_absolute_difference_in_changes_between_members_as_percent_of_their_mean_size": null}}}, {"quantity": "the largest rise on the whole way from the reactants to the products, any desorption included, in eV", "methods_and_checks": [{"for": ["Al (monomer)"], "about": "Plane-wave PAW DFT on slabs in the DFT code, with no zero-point terms. A learned potential proposed the structures, r²SCAN+rVV10 converged them, and any other method is a single point on those. This sort of step hasn't been checked against measurements. Where 17 of our saddles' energies from the gas were set against experiments, mostly for small molecules on silicon and metals, r²SCAN+rVV10 was off by 0.38 eV on average (70% of their mean size), and too low in 16. On the same structures the error was 0.30 eV (55%) in rev-vdW-DF2, 0.28 eV (51%) in RPBE. RPBE has no dispersion term, so can put a state that dispersion binds, as it does a large adsorbed molecule, far too high. The methods' agreement is therefore also counted without it."}, {"for": ["B"], "about": "Plane-wave PAW DFT on slabs in the DFT code, with no zero-point terms. A learned potential proposed the structures, r²SCAN+rVV10 converged them, and any other method is a single point on those. This sort of step hasn't been checked against measurements. Where 17 of our saddles' energies from the gas were set against experiments, mostly for small molecules on silicon and metals, r²SCAN+rVV10 was off by 0.38 eV on average (70% of their mean size), and too low in 16. On the same structures the error was 0.30 eV (55%) in rev-vdW-DF2, 0.28 eV (51%) in RPBE. RPBE has no dispersion term, so can put a state that dispersion binds, as it does a large adsorbed molecule, far too high. The methods' agreement is therefore also counted without it. A value “on a cluster” is a hybrid's on the slab, corrected to the named method on a cluster that is cut from it, and so isn't independent of that hybrid's."}], "members": [{"member": "Al (monomer)", "note": "Its own record lists a doubt.", "r²SCAN+rVV10": 1.64, "HSE06-D3(BJ)": 1.57, "rev-vdW-DF2": 1.43, "RPBE": 1.31, "ωB97M-V": 1.69}, {"member": "B", "r²SCAN+rVV10": 1.35, "CCSD(T) on a cluster": 1.49, "HSE06-D3(BJ)": 1.39, "rev-vdW-DF2": 1.3, "RPBE": 1.77, "ωB97M-V": 1.54}], "agreement": {"margin": 0.03, "all methods but RPBE and CCSD(T) on a cluster": {"on_each_member's_sign": {"agree": 2, "disagree": 0}, "on_each_pair's_order": {"agree": 1, "disagree": 0}}, "all methods": {"on_each_member's_sign": {"agree": 2, "disagree": 0}, "on_each_pair's_order": {"agree": 0, "disagree": 1}}, "HSE06-D3(BJ) against r²SCAN+rVV10": {"on_each_member's_sign": {"agree": 2, "disagree": 0}, "on_each_pair's_order": {"agree": 1, "disagree": 0}, "mean_difference": -0.015, "mean_absolute_difference_as_percent_of_the_mean_size": 3.7, "mean_absolute_difference_in_changes_between_members_as_percent_of_their_mean_size": 37.9}, "rev-vdW-DF2 against r²SCAN+rVV10": {"on_each_member's_sign": {"agree": 2, "disagree": 0}, "on_each_pair's_order": {"agree": 1, "disagree": 0}, "mean_difference": -0.13, "mean_absolute_difference_as_percent_of_the_mean_size": 8.7, "mean_absolute_difference_in_changes_between_members_as_percent_of_their_mean_size": 55.2}, "ωB97M-V against r²SCAN+rVV10": {"on_each_member's_sign": {"agree": 2, "disagree": 0}, "on_each_pair's_order": {"agree": 1, "disagree": 0}, "mean_difference": 0.12, "mean_absolute_difference_as_percent_of_the_mean_size": 8.0, "mean_absolute_difference_in_changes_between_members_as_percent_of_their_mean_size": 48.3}, "RPBE against r²SCAN+rVV10": {"on_each_member's_sign": {"agree": 2, "disagree": 0}, "on_each_pair's_order": {"agree": 0, "disagree": 1}, "mean_difference": 0.045, "mean_absolute_difference_as_percent_of_the_mean_size": 25.1, "mean_absolute_difference_in_changes_between_members_as_percent_of_their_mean_size": 258.6}}}, {"quantity": "the saddle's energy from the gas, in eV", "methods_and_checks": [{"for": ["Al (monomer)"], "about": "Plane-wave PAW DFT on slabs in the DFT code, with no zero-point terms. A learned potential proposed the structures, r²SCAN+rVV10 converged them, and any other method is a single point on those. This sort of step hasn't been checked against measurements. Where 17 of our saddles' energies from the gas were set against experiments, mostly for small molecules on silicon and metals, r²SCAN+rVV10 was off by 0.38 eV on average (70% of their mean size), and too low in 16. On the same structures the error was 0.30 eV (55%) in rev-vdW-DF2, 0.28 eV (51%) in RPBE. RPBE has no dispersion term, so can put a state that dispersion binds, as it does a large adsorbed molecule, far too high. The methods' agreement is therefore also counted without it."}, {"for": ["B"], "about": "Plane-wave PAW DFT on slabs in the DFT code, with no zero-point terms. A learned potential proposed the structures, r²SCAN+rVV10 converged them, and any other method is a single point on those. This sort of step hasn't been checked against measurements. Where 17 of our saddles' energies from the gas were set against experiments, mostly for small molecules on silicon and metals, r²SCAN+rVV10 was off by 0.38 eV on average (70% of their mean size), and too low in 16. On the same structures the error was 0.30 eV (55%) in rev-vdW-DF2, 0.28 eV (51%) in RPBE. RPBE has no dispersion term, so can put a state that dispersion binds, as it does a large adsorbed molecule, far too high. The methods' agreement is therefore also counted without it. A value “on a cluster” is a hybrid's on the slab, corrected to the named method on a cluster that is cut from it, and so isn't independent of that hybrid's."}], "members": [{"member": "Al (monomer)", "note": "Its own record lists a doubt.", "r²SCAN+rVV10": 0.5, "HSE06-D3(BJ)": 0.33, "rev-vdW-DF2": 0.45, "RPBE": 1.31, "ωB97M-V": 0.78}, {"member": "B", "r²SCAN+rVV10": 1.05, "CCSD(T) on a cluster": 1.26, "HSE06-D3(BJ)": 0.97, "rev-vdW-DF2": 1.01, "RPBE": 1.77, "ωB97M-V": 1.3}], "agreement": {"margin": 0.03, "all methods but RPBE and CCSD(T) on a cluster": {"on_each_member's_sign": {"agree": 2, "disagree": 0}, "on_each_pair's_order": {"agree": 1, "disagree": 0}}, "all methods": {"on_each_member's_sign": {"agree": 2, "disagree": 0}, "on_each_pair's_order": {"agree": 1, "disagree": 0}}, "HSE06-D3(BJ) against r²SCAN+rVV10": {"on_each_member's_sign": {"agree": 2, "disagree": 0}, "on_each_pair's_order": {"agree": 1, "disagree": 0}, "mean_difference": -0.125, "mean_absolute_difference_as_percent_of_the_mean_size": 16.1, "mean_absolute_difference_in_changes_between_members_as_percent_of_their_mean_size": 16.4}, "rev-vdW-DF2 against r²SCAN+rVV10": {"on_each_member's_sign": {"agree": 2, "disagree": 0}, "on_each_pair's_order": {"agree": 1, "disagree": 0}, "mean_difference": -0.045, "mean_absolute_difference_as_percent_of_the_mean_size": 5.8, "mean_absolute_difference_in_changes_between_members_as_percent_of_their_mean_size": 1.8}, "ωB97M-V against r²SCAN+rVV10": {"on_each_member's_sign": {"agree": 2, "disagree": 0}, "on_each_pair's_order": {"agree": 1, "disagree": 0}, "mean_difference": 0.265, "mean_absolute_difference_as_percent_of_the_mean_size": 34.2, "mean_absolute_difference_in_changes_between_members_as_percent_of_their_mean_size": 5.5}, "RPBE against r²SCAN+rVV10": {"on_each_member's_sign": {"agree": 2, "disagree": 0}, "on_each_pair's_order": {"agree": 1, "disagree": 0}, "mean_difference": 0.765, "mean_absolute_difference_as_percent_of_the_mean_size": 98.7, "mean_absolute_difference_in_changes_between_members_as_percent_of_their_mean_size": 16.4}}}, {"quantity": "the adsorption energy, in eV", "methods_and_checks": [{"for": ["Al (monomer)"], "about": "Plane-wave PAW DFT on slabs in the DFT code, with no zero-point terms. A learned potential proposed the structures, r²SCAN+rVV10 converged them, and any other method is a single point on those. This sort of step hasn't been checked against measurements. Where 17 of our saddles' energies from the gas were set against experiments, mostly for small molecules on silicon and metals, r²SCAN+rVV10 was off by 0.38 eV on average (70% of their mean size), and too low in 16. On the same structures the error was 0.30 eV (55%) in rev-vdW-DF2, 0.28 eV (51%) in RPBE. RPBE has no dispersion term, so can put a state that dispersion binds, as it does a large adsorbed molecule, far too high. The methods' agreement is therefore also counted without it."}, {"for": ["B"], "about": "Plane-wave PAW DFT on slabs in the DFT code, with no zero-point terms. A learned potential proposed the structures, r²SCAN+rVV10 converged them, and any other method is a single point on those. This sort of step hasn't been checked against measurements. Where 17 of our saddles' energies from the gas were set against experiments, mostly for small molecules on silicon and metals, r²SCAN+rVV10 was off by 0.38 eV on average (70% of their mean size), and too low in 16. On the same structures the error was 0.30 eV (55%) in rev-vdW-DF2, 0.28 eV (51%) in RPBE. RPBE has no dispersion term, so can put a state that dispersion binds, as it does a large adsorbed molecule, far too high. The methods' agreement is therefore also counted without it. A value “on a cluster” is a hybrid's on the slab, corrected to the named method on a cluster that is cut from it, and so isn't independent of that hybrid's."}], "members": [{"member": "Al (monomer)", "note": "Its own record lists a doubt.", "r²SCAN+rVV10": -0.87, "HSE06-D3(BJ)": -1.05, "rev-vdW-DF2": -0.79, "RPBE": 0.05, "ωB97M-V": -0.91}, {"member": "B", "r²SCAN+rVV10": -0.29, "CCSD(T) on a cluster": -0.23, "HSE06-D3(BJ)": -0.42, "rev-vdW-DF2": -0.29, "RPBE": 0.49, "ωB97M-V": -0.24}], "agreement": {"margin": 0.03, "all methods but RPBE and CCSD(T) on a cluster": {"on_each_member's_sign": {"agree": 2, "disagree": 0}, "on_each_pair's_order": {"agree": 1, "disagree": 0}}, "all methods": {"on_each_member's_sign": {"agree": 0, "disagree": 2}, "on_each_pair's_order": {"agree": 1, "disagree": 0}}, "HSE06-D3(BJ) against r²SCAN+rVV10": {"on_each_member's_sign": {"agree": 2, "disagree": 0}, "on_each_pair's_order": {"agree": 1, "disagree": 0}, "mean_difference": -0.155, "mean_absolute_difference_as_percent_of_the_mean_size": 26.7, "mean_absolute_difference_in_changes_between_members_as_percent_of_their_mean_size": 8.6}, "rev-vdW-DF2 against r²SCAN+rVV10": {"on_each_member's_sign": {"agree": 2, "disagree": 0}, "on_each_pair's_order": {"agree": 1, "disagree": 0}, "mean_difference": 0.04, "mean_absolute_difference_as_percent_of_the_mean_size": 6.9, "mean_absolute_difference_in_changes_between_members_as_percent_of_their_mean_size": 13.8}, "ωB97M-V against r²SCAN+rVV10": {"on_each_member's_sign": {"agree": 2, "disagree": 0}, "on_each_pair's_order": {"agree": 1, "disagree": 0}, "mean_difference": 0.005, "mean_absolute_difference_as_percent_of_the_mean_size": 7.8, "mean_absolute_difference_in_changes_between_members_as_percent_of_their_mean_size": 15.5}, "RPBE against r²SCAN+rVV10": {"on_each_member's_sign": {"agree": 0, "disagree": 2}, "on_each_pair's_order": {"agree": 1, "disagree": 0}, "mean_difference": 0.85, "mean_absolute_difference_as_percent_of_the_mean_size": 146.6, "mean_absolute_difference_in_changes_between_members_as_percent_of_their_mean_size": 24.1}}}, {"quantity": "the reaction energy, in eV", "methods_and_checks": [{"for": ["Al (monomer)"], "about": "Plane-wave PAW DFT on slabs in the DFT code, with no zero-point terms. A learned potential proposed the structures, r²SCAN+rVV10 converged them, and any other method is a single point on those. This sort of step hasn't been checked against measurements. Where 17 of our saddles' energies from the gas were set against experiments, mostly for small molecules on silicon and metals, r²SCAN+rVV10 was off by 0.38 eV on average (70% of their mean size), and too low in 16. On the same structures the error was 0.30 eV (55%) in rev-vdW-DF2, 0.28 eV (51%) in RPBE. RPBE has no dispersion term, so can put a state that dispersion binds, as it does a large adsorbed molecule, far too high. The methods' agreement is therefore also counted without it."}, {"for": ["B"], "about": "Plane-wave PAW DFT on slabs in the DFT code, with no zero-point terms. A learned potential proposed the structures, r²SCAN+rVV10 converged them, and any other method is a single point on those. This sort of step hasn't been checked against measurements. Where 17 of our saddles' energies from the gas were set against experiments, mostly for small molecules on silicon and metals, r²SCAN+rVV10 was off by 0.38 eV on average (70% of their mean size), and too low in 16. On the same structures the error was 0.30 eV (55%) in rev-vdW-DF2, 0.28 eV (51%) in RPBE. RPBE has no dispersion term, so can put a state that dispersion binds, as it does a large adsorbed molecule, far too high. The methods' agreement is therefore also counted without it. A value “on a cluster” is a hybrid's on the slab, corrected to the named method on a cluster that is cut from it, and so isn't independent of that hybrid's."}], "members": [{"member": "Al (monomer)", "note": "Its own record lists a doubt.", "r²SCAN+rVV10": 0.77, "HSE06-D3(BJ)": 0.52, "rev-vdW-DF2": 0.65, "RPBE": 0.92, "ωB97M-V": 0.75}, {"member": "B", "r²SCAN+rVV10": 0.51, "CCSD(T) on a cluster": 0.4, "HSE06-D3(BJ)": 0.37, "rev-vdW-DF2": 0.47, "RPBE": 0.74, "ωB97M-V": 0.48}], "agreement": {"margin": 0.03, "all methods but RPBE and CCSD(T) on a cluster": {"on_each_member's_sign": {"agree": 2, "disagree": 0}, "on_each_pair's_order": {"agree": 1, "disagree": 0}}, "all methods": {"on_each_member's_sign": {"agree": 2, "disagree": 0}, "on_each_pair's_order": {"agree": 1, "disagree": 0}}, "HSE06-D3(BJ) against r²SCAN+rVV10": {"on_each_member's_sign": {"agree": 2, "disagree": 0}, "on_each_pair's_order": {"agree": 1, "disagree": 0}, "mean_difference": -0.195, "mean_absolute_difference_as_percent_of_the_mean_size": 30.5, "mean_absolute_difference_in_changes_between_members_as_percent_of_their_mean_size": 42.3}, "rev-vdW-DF2 against r²SCAN+rVV10": {"on_each_member's_sign": {"agree": 2, "disagree": 0}, "on_each_pair's_order": {"agree": 1, "disagree": 0}, "mean_difference": -0.08, "mean_absolute_difference_as_percent_of_the_mean_size": 12.5, "mean_absolute_difference_in_changes_between_members_as_percent_of_their_mean_size": 30.8}, "ωB97M-V against r²SCAN+rVV10": {"on_each_member's_sign": {"agree": 2, "disagree": 0}, "on_each_pair's_order": {"agree": 1, "disagree": 0}, "mean_difference": -0.025, "mean_absolute_difference_as_percent_of_the_mean_size": 3.9, "mean_absolute_difference_in_changes_between_members_as_percent_of_their_mean_size": 3.8}, "RPBE against r²SCAN+rVV10": {"on_each_member's_sign": {"agree": 2, "disagree": 0}, "on_each_pair's_order": {"agree": 1, "disagree": 0}, "mean_difference": 0.19, "mean_absolute_difference_as_percent_of_the_mean_size": 29.7, "mean_absolute_difference_in_changes_between_members_as_percent_of_their_mean_size": 30.8}}}]}